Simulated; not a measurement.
{"formula": "Ru2HfGe", "space_group": "Fm-3m", "property": "plasma frequency and Fermi velocity", "method": {"name": "r²SCAN", "program": "The DFT code and BoltzTraP2 26.3.1", "known_error": "In our tests on 28 metals, its plasma frequencies missed the measured ones by 13% in the median and were mostly too high, most of all in the magnets Fe and FeSn, at 1.7 and 2.6 times the measured."}, "caution": "Some of these results are doubtful; see the notes after them.", "values": {"plasma_frequency_eV": null, "rms_fermi_velocity_1e5_m_per_s": null, "resistivity_times_mean_free_path_1e-16_ohm_m2": null}, "structure": {"cell": {"a": 6.215}, "sites": [["Ru", "8c", 0.25, 0.25, 0.25], ["Hf", "4a", 0, 0, 0], ["Ge", "4b", 0.5, 0.5, 0.5]], "relaxed_in": "r²SCAN", "starting_structure": "a calculated one from the Open Quantum Materials Database"}, "ground_state": {"method": "r²SCAN", "program": "dft", "energy_above_hull_meV_per_atom": 0, "magnetic_order": "none"}, "notes_on_the_results": {"notes": ["BoltzTraP2 interpolated the bands from 4960 irreducible k-points. The sums over the Fermi surface are at 300 K, without spin–orbit coupling. The plasma frequency is Drude's, unscreened. All electrons are taken to have one mean free path λ, which isn't calculated. Correlations that make electrons heavier are left out. The figures below failed a check, so they are only a guide, and aren't given as values.", "The plasma frequency is 0.36 eV in all directions. The root-mean-square velocity is 2.96 × 10⁵ m/s. On their own k-mesh, these sums have 0.008 states per eV and atom at the Fermi level.", "The resistivity times λ is 1400 × 10⁻¹⁶ Ω m² in all directions. A product of over 999 isn't given as a value, since it is only rough, and the k-mesh's noise can make it far too low.", "With under 0.02 states per eV and atom at the Fermi level the sums are unsure, since the k-meshes may miss or misjudge such small pockets of carriers. The valence and conduction bands overlap by next to nothing, if at all, so the number of carriers depends strongly on the temperature.", "The remaining notes are on the crystal's structure and ground state.", "The ground state's bands, in r²SCAN, touch or overlap only slightly, and that functional can close a real gap."]}, "run_times": {"this_property": ["r²SCAN single point with band energies, 9 runs (4 atoms, 9×9×9 k-mesh): from 5 s (bands at 56 k-points) to 13 s (bands at 752 k-points) on 4 vCPUs (AMD EPYC), summing to 82 s.", "r²SCAN single point with band energies, 3 runs (4 atoms, 9×9×9 k-mesh): from 14 s (bands at 1,771 k-points) to 16 s (bands at 2,480 k-points) on 16 vCPUs (AMD EPYC), summing to 44 s.", "BoltzTraP2, band interpolation and Boltzmann transport, 5 runs (4 atoms, 6 bands): from 5 s (120 irreducible k-points) to 51 s (1,771 irreducible k-points) on 4 vCPUs (AMD EPYC), summing to 83 s.", "BoltzTraP2, band interpolation and Boltzmann transport (4 atoms, 6 bands, 4,960 irreducible k-points): 4.5 min on 32 vCPUs (Intel Xeon).", "Together these used 2.8 vCPU-hours."]}}